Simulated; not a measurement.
{"formula": "Nd5Ge3C", "space_group": "P6_3/mcm", "property": "Bader charges", "method": {"name": "r²SCAN, with Bader's analysis of the density", "program": "our DFT code", "known_error": "In our tests on ten compounds of lanthanides with 4f in the core, our DFT code's charge on the lanthanide was 0.03 to 0.08 e higher than VASP's, and no other element's differed by more."}, "notes": ["Sites are numbered by element in the order of the structure's list, and are given only where an element's atoms differ by 0.05 e or more.", "A Bader charge is not an oxidation state: in a salt it's usually smaller, and in an alloy it also counts how the atoms share the space.", "Our own script averages the atoms' charges, and gives any maximum of the density on a bond between two like atoms of a non-metal or metalloid to those atoms.", "Electrons between the atoms, as in an electride, count as an atom's unless the density has a maximum there.", "The remaining notes are on the crystal's structure and ground state.", "Nd is calculated as trivalent, with its 4f electrons held in the core, so their moment and levels are left out. Its PAW file is pslibrary's, regenerated with an added f projector that was set by agreement with VASP."], "values": {"mean_charges_e": {"Nd": 1.46, "Ge": -1.79, "C": -1.94}, "charges_of_unlike_sites_e": {"Nd1": 1.37, "Nd2": 1.52}, "mean_basin_volumes_Å3": {"Nd": 21.7, "Ge": 34.3, "C": 18.2}}, "structure": {"cell": {"a": 8.811, "c": 6.826}, "sites": [["Nd", "4d", "1/3", "2/3", 0], ["Nd", "6g", 0.2217, 0, 0.25], ["Ge", "6g", 0.5878, 0, 0.25], ["C", "2b", 0, 0, 0]], "relaxed_in": "r²SCAN", "starting_structure": "a calculated one from the Materials Project"}, "ground_state": {"method": "r²SCAN", "program": "our DFT code", "energy_above_hull_meV_per_atom": 86, "magnetic_order_without_4f_moments": "none"}, "run_times": {"this_property": ["Our DFT code, r²SCAN single point with Bader charges (18 atoms, 288 k-points): 23 s on 16 vCPUs (AMD EPYC)."]}}